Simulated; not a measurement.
{"series": "The ions of ZnEt₂₋ₙ(NH2)ₙ, in the gas", "what_changes": "the number of Et ligands that NH2 replaces, n", "about": "These values are gathered from the members' own records, and the series may have further members that aren't given here. A pair of members is compared in the methods that have both. The methods disagree on it if two put it in opposite orders, each by more than any stated margin, and it's otherwise too close to tell if one is within that margin. Signs are counted likewise. A percentage is null where the mean size is within the margin. Agreement between methods doesn't show that they're right.", "quantities": [{"quantity": "the vertical ionisation energy, in eV", "methods_and_checks": ["Single points in PySCF, in a triple-zeta basis with diffuse functions (quadruple zeta for CCSD(T)), on ωB97X-D3(BJ) structures, with a shared spin–orbit shift and, unless the value is vertical, zero-point energy. A member may never have been made. The check that follows covers only the members that are marked as within it. On 58 measured vertical ionisation energies of main-group molecules (all closed-shell, and mostly halides, hydrides and organics), ωB97M-V is off by a mean of 0.14 eV (1.3%), which passes the limit of 3% that was set beforehand, as do its trends."], "members": [{"member": "ZnEt2", "note": "It's within the check.", "ωB97M-V": 8.7, "PBE0-D3(BJ)": 8.4, "r²SCAN-D4": 8.28, "B2GP-PLYP-D3(BJ)": 8.59, "CCSD(T)": 8.71}, {"member": "ZnEt(NH2)", "ωB97M-V": 8.9, "PBE0-D3(BJ)": 8.69, "r²SCAN-D4": 8.55, "B2GP-PLYP-D3(BJ)": 8.84, "CCSD(T)": 8.92}, {"member": "Zn(NH2)2", "ωB97M-V": 9.29, "PBE0-D3(BJ)": 8.85, "r²SCAN-D4": 8.63, "B2GP-PLYP-D3(BJ)": 9.25, "CCSD(T)": 9.31}], "agreement": {"margin": 0.05, "all methods": {"on_each_member's_sign": {"agree": 3, "disagree": 0}, "on_each_pair's_order": {"agree": 3, "disagree": 0}}, "PBE0-D3(BJ) against ωB97M-V": {"on_each_member's_sign": {"agree": 3, "disagree": 0}, "on_each_pair's_order": {"agree": 3, "disagree": 0}, "mean_difference": -0.317, "mean_absolute_difference_as_percent_of_the_mean_size": 3.5, "mean_absolute_difference_in_changes_between_members_as_percent_of_their_mean_size": 39.0}, "r²SCAN-D4 against ωB97M-V": {"on_each_member's_sign": {"agree": 3, "disagree": 0}, "on_each_pair's_order": {"agree": 3, "disagree": 0}, "mean_difference": -0.477, "mean_absolute_difference_as_percent_of_the_mean_size": 5.3, "mean_absolute_difference_in_changes_between_members_as_percent_of_their_mean_size": 52.5}, "B2GP-PLYP-D3(BJ) against ωB97M-V": {"on_each_member's_sign": {"agree": 3, "disagree": 0}, "on_each_pair's_order": {"agree": 3, "disagree": 0}, "mean_difference": -0.07, "mean_absolute_difference_as_percent_of_the_mean_size": 0.8, "mean_absolute_difference_in_changes_between_members_as_percent_of_their_mean_size": 11.9}, "CCSD(T) against ωB97M-V": {"on_each_member's_sign": {"agree": 3, "disagree": 0}, "on_each_pair's_order": {"agree": 3, "disagree": 0}, "mean_difference": 0.0167, "mean_absolute_difference_as_percent_of_the_mean_size": 0.2, "mean_absolute_difference_in_changes_between_members_as_percent_of_their_mean_size": 1.7}}}, {"quantity": "the adiabatic ionisation energy, in eV", "methods_and_checks": ["Single points in PySCF, in a triple-zeta basis with diffuse functions (quadruple zeta for CCSD(T)), on ωB97X-D3(BJ) structures, with a shared spin–orbit shift and, unless the value is vertical, zero-point energy. A member may never have been made. Each ion has the lowest form that any start reached. Other isomers weren't searched for, and may lie lower. The check that follows covers only the members that are marked as within it. On 34 measured adiabatic ionisation energies of main-group molecules (mostly small hydrides, halides and alkyls, and none of Ga, In, Sn or Zn), ωB97M-V is off by a mean of 0.16 eV (1.6%), which passes the limit of 3% that was set beforehand, as do its trends."], "members": [{"member": "ZnEt2", "ωB97M-V": 8.19, "PBE0-D3(BJ)": 7.91, "r²SCAN-D4": 7.81, "B2GP-PLYP-D3(BJ)": 8.09, "CCSD(T)": 8.22}, {"member": "ZnEt(NH2)", "ωB97M-V": 8.62, "PBE0-D3(BJ)": 8.48, "r²SCAN-D4": 8.46, "B2GP-PLYP-D3(BJ)": 8.56, "CCSD(T)": 8.65}, {"member": "Zn(NH2)2", "ωB97M-V": 8.81, "PBE0-D3(BJ)": 8.38, "r²SCAN-D4": 8.15, "B2GP-PLYP-D3(BJ)": 8.66, "CCSD(T)": 8.81}], "agreement": {"margin": 0.05, "all methods": {"on_each_member's_sign": {"agree": 3, "disagree": 0}, "on_each_pair's_order": {"agree": 2, "disagree": 1}}, "PBE0-D3(BJ) against ωB97M-V": {"on_each_member's_sign": {"agree": 3, "disagree": 0}, "on_each_pair's_order": {"agree": 2, "disagree": 1}, "mean_difference": -0.283, "mean_absolute_difference_as_percent_of_the_mean_size": 3.3, "mean_absolute_difference_in_changes_between_members_as_percent_of_their_mean_size": 46.8}, "r²SCAN-D4 against ωB97M-V": {"on_each_member's_sign": {"agree": 3, "disagree": 0}, "on_each_pair's_order": {"agree": 2, "disagree": 1}, "mean_difference": -0.4, "mean_absolute_difference_as_percent_of_the_mean_size": 4.7, "mean_absolute_difference_in_changes_between_members_as_percent_of_their_mean_size": 80.6}, "B2GP-PLYP-D3(BJ) against ωB97M-V": {"on_each_member's_sign": {"agree": 3, "disagree": 0}, "on_each_pair's_order": {"agree": 3, "disagree": 0}, "mean_difference": -0.103, "mean_absolute_difference_as_percent_of_the_mean_size": 1.2, "mean_absolute_difference_in_changes_between_members_as_percent_of_their_mean_size": 14.5}, "CCSD(T) against ωB97M-V": {"on_each_member's_sign": {"agree": 3, "disagree": 0}, "on_each_pair's_order": {"agree": 3, "disagree": 0}, "mean_difference": 0.02, "mean_absolute_difference_as_percent_of_the_mean_size": 0.2, "mean_absolute_difference_in_changes_between_members_as_percent_of_their_mean_size": 4.8}}}, {"quantity": "the peak of the total cross section for ionisation by electrons, in Å²", "methods_and_checks": ["The binary-encounter-Bethe (BEB) model, on PySCF's Hartree–Fock orbitals with its threshold moved to DFT's ionisation energy, or on G₀W₀'s levels from ωB97X-D3(BJ). Both have core potentials beyond Ne. On 13 measured peak cross sections of main-group molecules (etchants, CO2 and halides of Si, Ga, Ge and Sn), BEB on Hartree–Fock's levels is off by a mean of 1.54 Å² (20.6%), and it misses the limits that were set beforehand (20% in values, 50% in their differences, and 85% of those with the right sign). On those 13, BEB on G₀W₀'s levels is off by 22.7%, and misses the limits too. On 7 more (alcohols, oxides of nitrogen and C2H2), which are too few to judge, the two are off by 12.5% and 20.6%, or 16.1% and 19.5% with a rough value for SiMe4."], "members": [{"member": "ZnEt2", "BEB on Hartree–Fock's levels": 14.4, "BEB on G₀W₀'s levels": 15.6}, {"member": "ZnEt(NH2)", "BEB on Hartree–Fock's levels": 11.2, "BEB on G₀W₀'s levels": 11.9}, {"member": "Zn(NH2)2", "BEB on Hartree–Fock's levels": 8.04, "BEB on G₀W₀'s levels": 8.55}], "agreement": {"BEB on G₀W₀'s levels against BEB on Hartree–Fock's levels": {"on_each_member's_sign": {"agree": 3, "disagree": 0}, "on_each_pair's_order": {"agree": 3, "disagree": 0}, "mean_difference": 0.803, "mean_absolute_difference_as_percent_of_the_mean_size": 7.2, "mean_absolute_difference_in_changes_between_members_as_percent_of_their_mean_size": 10.8}}}, {"quantity": "the mean static electronic polarisability, in Å³", "methods_and_checks": ["ωB97M-V without its VV10 term, in PySCF, with all electrons in x2c-TZVPPall and diffuse functions. The polarisability is the electronic part alone, from the dipole in small static fields. The check that follows covers only the members that are marked as within it. On 16 measured polarisabilities (of hydrides, halides, three metallocenes and OsO4), ωB97M-V is off by a mean of 0.31 Å³ (3.6%), which passes the limit of 6% that was set beforehand, as do its trends."], "members": [{"member": "ZnEt2", "ωB97M-V": 11.6}, {"member": "ZnEt(NH2)", "ωB97M-V": 9.08}, {"member": "Zn(NH2)2", "ωB97M-V": 6.62}]}]}